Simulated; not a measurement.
{"formula": "La2Pd2Pt6Sb", "space_group": "Amm2", "property": "Bader charges", "method": {"name": "r²SCAN, with Bader's analysis of the density", "program": "our DFT code", "known_error": "In our tests on over 100 crystals, our DFT code's and VASP's mean charges of an element differed by 0.01 e in the median, and by about 0.3 e at most, in perchlorates, where our DFT code's match a calculation with all the electrons."}, "notes": ["Sites are numbered by element in the order of the structure's list, and are given only where an element's atoms differ by 0.05 e or more.", "A Bader charge is not an oxidation state: in a salt it's usually smaller, and in an alloy it also counts how the atoms share the space.", "Our own script averages the atoms' charges, and gives any maximum of the density on a bond between two like atoms of a non-metal or metalloid to those atoms.", "Electrons between the atoms, as in an electride, count as an atom's unless the density has a maximum there.", "The values leave out spin–orbit coupling."], "values": {"mean_charges_e": {"La": 1.76, "Pd": -0.24, "Pt": -0.59, "Sb": 0.5}, "charges_of_unlike_sites_e": {"Pt1": -0.66, "Pt2": -0.93, "Pt3": -0.53, "Pt4": -0.44}, "mean_basin_volumes_Å3": {"La": 20.9, "Pd": 17.7, "Pt": 20.3, "Sb": 20.0}}, "structure": {"cell": {"a": 4.367, "b": 18.151, "c": 5.526}, "sites": [["La", "4d", 0, 0.1294, 0], ["Pd", "4e", 0.5, 0.1189, 0.4671], ["Pt", "2a", 0, 0, 0.4484], ["Pt", "2b", 0.5, 0, 0.1523], ["Pt", "4d", 0, 0.2058, 0.4887], ["Pt", "4e", 0.5, 0.2485, 0.7361], ["Sb", "2b", 0.5, 0, 0.7062]], "relaxed_in": "r²SCAN", "starting_structure": "a calculated one, made by putting other elements into a structure from the Materials Project or the Crystallography Open Database and relaxing it with the learned potential PET-OMat"}, "ground_state": {"method": "r²SCAN", "program": "our DFT code", "energy_above_hull_meV_per_atom": 22, "magnetic_order": "none"}, "run_times": {"this_property": ["Our DFT code, r²SCAN single point with Bader charges (11 atoms, 384 k-points): 76 s on 4 vCPUs (AMD EPYC)."]}}